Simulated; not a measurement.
{"formula": "Cu6TaO8", "space_group": "I422", "property": "magnetic moments under pressure", "method": {"name": "r²SCAN, from cells of slightly less and more volume with the shape and atoms relaxed, at 0 K", "program": "dft", "known_error": "In our tests of r²SCAN on three strongly magnetic metals, the net moment's fall with pressure was within 12% of the measured one in two of them, but three times too small in YFe₂, and in 29 crystals whose d ln m/d ln V was 1 or more, another meta-GGA found no magnetic order in half, and typically differed by a factor of two in the rest."}, "notes": ["The values leave out spin–orbit coupling.", "The remaining notes are on the crystal's structure and ground state.", "r²SCAN binds monovalent Cu in oxides too weakly against divalent Cu and the metal, by about 0.1 eV for each Cu atom in our test against measurement. So it makes Cu₂O unstable against CuO and Cu, though the real one is stable.", "Without a U, r²SCAN can turn an insulating oxide or halide with moments into a metal.", "r²SCAN can give a metal moments that are too large, or that the real one lacks, and can choose the wrong order."], "caution": "Some of these results are doubtful; see the notes after them.", "values": {"log_moment_slope_with_log_volume": 1.8, "hydrostatic_bulk_modulus_GPa": 128}, "structure": {"cell": {"a": 6.443, "c": 9.178}, "sites": [["Cu", "4c", 0, 0.5, 0], ["Cu", "8j", 0.267, 0.767, 0.25], ["Ta", "2a", 0, 0, 0], ["O", "16k", 0.0208, 0.2701, 0.8661]], "relaxed_in": "r²SCAN", "starting_structure": "a calculated one from the Alexandria database"}, "ground_state": {"method": "r²SCAN", "program": "dft", "energy_above_hull_meV_per_atom": 124, "magnetic_order": "antiferromagnetic"}, "notes_on_the_results": {"notes": ["With 2% less and more volume (steps of 0.02 in ln V), and the shape and atoms relaxed, in the same magnetic order, the pressure changes by +2.52 and −2.58 GPa, which is a bulk modulus of 128 GPa. Each 1% of volume changes a by 0.44% and c by 0.12%.", "The integral of the spin density's size, which is 0.24 μB per atom, changes by −3.62% when squeezed and by +3.59% when stretched, so d ln m/d ln V is 1.80.", "Its elastic constants didn't settle whether the structure is mechanically stable, and these results are for it with its symmetry kept.", "The remaining notes are on the crystal's structure and ground state.", "The crystal's relaxation began in space group Fm-3m with 15 atoms in the primitive cell, and didn't keep that symmetry.", "The ground state's Fermi level lies about 0.3 eV above a gap of about 0.3 eV, with 2 electrons between them for every 30 atoms."]}, "run_times": {"this_property": ["r²SCAN relaxation in a fixed cell, 7 runs (30 atoms, 256 k-points, spin-polarised): from 54 s (2 steps) to 2.8 min (4 steps) on 16 vCPUs (AMD EPYC), summing to 14 min."]}}